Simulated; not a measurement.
{"formula": "VPd5Au6", "space_group": "Cmmm", "property": "relaxed structure and formation energy", "method": {"name": "r²SCAN", "program": "our DFT code", "known_error": "On magnetic metals in our tests, it missed measured formation enthalpies by 0.08 eV per atom and volumes by 2% on average. Its competing phases and elements may have used any of our builds. Put on one zero, their energies agreed within 0.13 meV per atom in nine of ten, but about one magnetic run in fifty ended in another state."}, "notes": ["A learned potential took the relaxation's first steps, and DFT finished it. No distortion of lower symmetry was looked for, except any that an order of spins or orbitals brings, so the crystal may be unstable against one.", "The values with spin–orbit coupling rest on a further run, with no atom moved and the spins started along c. All the others leave it out. In our tests on six compounds, our DFT code and VASP differed by 0.01 eV per atom on average in the coupling's effect on the formation energy.", "The hull is built from a list of measured and predicted phases of these elements, in the same method. Most of those were relaxed by a learned potential and then loosely by DFT, which in a few left the potential's cell as it was.", "In our tests the cohesive energies of 22 transition metals missed by 0.4 eV per atom on average, and a compound carries its elements' errors in proportion.", "The states at the Fermi level are averaged over about 0.1 eV.", "A label such as Pd1 counts that element's sites, in the structure's order.", "The formation energy is relative to bcc V, fcc Pd (ferromagnetic in r²SCAN, unlike the real metal; the moments lower that metal by about 10 meV per Pd atom) and fcc Au.", "Our list of phases has no other structure of this formula, so none was compared.", "r²SCAN can give a metal moments that are too large, or that the real one lacks, and can choose the wrong order."], "caution": "Some of these results are doubtful; see the notes after them.", "structure": {"cell": {"a": 4.003, "b": 12.094, "c": 8.001}, "sites": [["V", "2a", 0, 0, 0], ["Pd", "2d", 0, 0, 0.5], ["Pd", "4i", 0, 0.3396, 0], ["Pd", "4j", 0, 0.3339, 0.5], ["Au", "4l", 0, 0.5, 0.2496], ["Au", "8n", 0, 0.1669, 0.249]], "relaxed_in": "r²SCAN", "before_relaxation": {"source": "a calculated one from the Alexandria database", "space_group": "Cmmm", "cell": {"a": 4.031, "b": 12.214, "c": 8.065}, "sites": [["V", "2a", 0, 0, 0], ["Pd", "2d", 0, 0, 0.5], ["Pd", "4i", 0, 0.341, 0], ["Pd", "4j", 0, 0.3333, 0.5], ["Au", "4l", 0, 0.5, 0.2498], ["Au", "8n", 0, 0.1665, 0.2478]]}}, "values": {"formation_energy_eV_per_atom": -0.141, "energy_above_hull_meV_per_atom": 20, "cohesive_energy_eV_per_atom": 3.95, "band_gap_eV": 0.0, "states_at_fermi_level_per_eV_per_atom": 0.45, "unenhanced_sommerfeld_coefficient_mJ_per_K2_per_mol_of_atoms": 1.06, "density_g_per_cm3": 15.13, "volume_Å3_per_atom": 16.14, "magnetic_order": "antiferromagnetic", "kind_of_order_is_decided_in_this_method": true, "net_moment_μB_per_formula_unit": 0.0, "formation_energy_with_spin_orbit_eV_per_atom": -0.154, "band_gap_with_spin_orbit_eV": 0.0, "states_at_fermi_level_with_spin_orbit_per_eV_per_atom": 0.48, "dimensions_of_bonding": 3, "is_polar": false, "nearest_neighbours_Å": {"Pd–Au": 2.78, "V–Pd": 2.79}, "neighbours": {"V": "4 Pd at 2.79 Å and 8 Au (4 at 2.83 and 4 at 2.84 Å) [cuboctahedron]", "Pd1": "8 Au (4 at 2.83 and 4 at 2.85 Å) and 4 Pd at 2.84 Å [cuboctahedron]", "Pd2": "8 Au (2 at 2.78, 4 at 2.83 and 2 at 2.89 Å), 2 V at 2.79 Å and 2 Pd at 2.95 Å [cuboctahedron]", "Pd3": "8 Au (6 at 2.84 and 2 at 2.85 Å) and 4 Pd (2 at 2.84 and 2 at 2.85 Å) [cuboctahedron]", "Au1": "6 Pd (2 at 2.78, 2 at 2.83 and 2 at 2.84 Å), 2 V at 2.83 Å and 4 Au at 2.84 Å [cuboctahedron]", "Au2": "7 Pd at 2.83 to 2.89 Å, 1 V at 2.84 Å and 4 Au at 2.84 Å [cuboctahedron]"}, "lowest_mixture_of_other_formulas": [{"formula": "Pd3Au8", "space_group": "C2/m", "share_of_atoms": 0.367, "formation_energy_eV_per_atom": -0.099, "structure_is_from": "Alexandria"}, {"formula": "VPd3Au2", "space_group": "Cmmm", "share_of_atoms": 0.367, "formation_energy_eV_per_atom": -0.213, "structure_is_from": "Alexandria"}, {"formula": "VPd6Au5", "space_group": "Immm", "share_of_atoms": 0.267, "formation_energy_eV_per_atom": -0.175, "structure_is_by_analogy": true}], "energy_above_that_mixture_meV_per_atom": 20}, "notes_on_the_results": {"notes": ["In its magnetic order, a distortion strains the crystal by up to 0.3% and shifts atoms by up to 0.02 Å, which is averaged out in the structure that is given."]}, "run_times": {"relaxation_and_ground_state": ["The learned potential PET-OMat, first guess at the structure, which DFT may not use (12 atoms): 9 s on 4 vCPUs (AMD EPYC).", "Our DFT code, r²SCAN single point, 2 runs (12 atoms): 25 s (240 k-points, light settings) and 45 s (48 k-points, spin-polarised) on 4 vCPUs (Intel Xeon).", "Our DFT code, r²SCAN single point, 12 runs (spin-polarised): from 10 s (12 atoms, 300 k-points, light settings) to 92 s (24 atoms, 120 k-points, light settings) on 16 vCPUs, summing to 9.5 min.", "Our DFT code, r²SCAN relaxation, 2 runs (spin-polarised): 60 s (12 atoms, 240 k-points, 6 steps) and 83 s (24 atoms, 120 k-points, 5 steps) on 16 vCPUs.", "Our DFT code, r²SCAN single point with band energies (24 atoms, 240 k-points, bands at 196 k-points, spin-polarised): 3.0 min on 16 vCPUs (AMD EPYC).", "Our DFT code, r²SCAN single point with density of states (24 atoms, 48 k-points, 384-point k-mesh for the density of states, spin-polarised): 74 s on 16 vCPUs (AMD EPYC).", "Our DFT code, r²SCAN+SOC single point with density of states (24 atoms, 48 k-points, 384-point k-mesh for the density of states): 3.4 min on 16 vCPUs (AMD EPYC).", "Together these used 5.3 vCPU-hours."]}}